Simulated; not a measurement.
{"step": "CH3CH(CH3)OH* → CH3C(CH3)OH* + H*", "covered_by": "cymene*, 1 in the cell, or 0.6 a nm²", "abbreviations": {"cymene": "p-cymene, C10H14"}, "face": "Ru(0001)", "about": "Part of a network of reactions for the thermal atomic layer deposition of Ru on itself. The slab was cut from the crystal at rev-vdW-DF2's lattice (a = 2.711, c = 4.276 Å), and is 6.4 Å thick, with its lowest 50% of atoms held. In rev-vdW-DF2's tests of this slab with Cl, CO and an adatom, a finer k-mesh than the energies' moved an energy of adsorption by up to 0.01 eV (0.5%), a wider cell (where the site was the same) by 0.01 eV (0.6%), and more held layers by 0.07 eV (3.3%), where the percentages are of those energies' mean size.", "method": "Plane-wave PAW DFT in our DFT code. rev-vdW-DF2 made the structures and vibrations, from starts that learned potentials proposed, and r²SCAN+rVV10, optB88-vdW and RPBE are single points on those structures. optB88-vdW is close kin to rev-vdW-DF2, so their agreement shows little. RPBE has no dispersion, so it binds large fragments too weakly, to the slab and to each other. A star marks what is adsorbed. Energies are electronic, with no zero-point energy unless they say so. PET-MAD ran with D3 dispersion. The slab is Ru100, with its lowest 50 atoms held, in a cell of 1.59 nm² by 25 Å, with a dipole correction. Its k-mesh is 2×2 shifted for structures and 3×3 shifted for energies, which are extrapolated from a Gaussian smearing of 0.2 eV. Each energy had a search for lower electronic states. rev-vdW-DF2's also tested for a magnet, and the other methods have spin only where it found one. In a bond or a structure the slab's atoms are marked (s) and the layer's (l), and z is from the slab's highest atom under the layer alone. Atoms count as bonded within 1.22 times the sum of their covalent radii plus 0.1 Å, and hollows of different stacking aren't told apart. Wavenumbers are with the slab held still, so by the reduced mass the stretch of a bond to one of its atoms is too low, by up to about half where that atom is much the lighter. The layer is held still too, so the stretch of a heavy atom's bond to one of its light atoms can be several times too low. The layer's copies are spectators, and whatever the equation names is added to them. Every structure has that same count, which stay whole on the slab but are arranged anew, and its energy is taken against the layer alone, as its own search arranged it, which needn't be the lowest way. What is added can squeeze the spectators into the rest of a small cell, which can cost more than on a wide face at this coverage. Only a metal atom that is added, bare or in a complex, may bond to spectators, and not if one of its ligands is their like. Any other bond to one counts as another species, and so as another step. Whether such a layer would form, or last at a process's temperature, isn't tested here. Each reactant and product is at its lowest found, in a cell of its own with the whole layer.", "the_layer_alone_in_rev-vdW-DF2": {"copies_by_their_bonds": {"C to 1 Ru (×5); H to 1 Ru": 1}}, "search": "The learned potential PET-MAD began 18 scans and 40 guesses with the bonds half made, tried tops in 112 further arrangements of the spectators, and refined the lowest. DFT tried 3 of its lowest paths, and a lower one may exist. Moves between sites, of the spectators too, are taken to be faster than the step.", "known_errors": ["Against 15 barriers of small molecules on Ru, Rh, Ir and NiAl, derived from measurements (three are those of functionals that match molecular beams, one of them RPBE), the mean absolute error was 0.41 eV (46% of the mean size) in rev-vdW-DF2, 0.50 (55%) in r²SCAN+rVV10, 0.35 (39%) in optB88-vdW and 0.16 (18%) in RPBE. On average rev-vdW-DF2 put the 7 from the gas 0.56 eV (77%) too low, the 5 splittings on the surface 0.29 eV (31%) too low and the 3 recombinations 0.28 eV (22%) too high. In rev-vdW-DF2, 29 differences between them of over 0.2 eV (0.87 on average) were 58% off, and 86% had the right sign. So rev-vdW-DF2 missed our pass mark (0.2 eV and 25%, with differences under 50% off and 85% right in sign). RPBE met it. Trends between faces are barely tested. No measured case had a halogen, a precursor or a large ligand, or was on Mo or a silicide.", "That check is of clean faces. Among spectators only two values were checked, water's binding among O on Ru and CO's barrier to burning among O on Rh (with 0.44 of a layer, against the measured 0.5), and the mean absolute error was 0.18 eV (20% of the mean size) in rev-vdW-DF2, 0.33 (37%) in r²SCAN+rVV10, 0.18 (21%) in optB88-vdW and 0.27 (30%) in RPBE. These are too few for a pass.", "A lower arrangement may exist. A fragment that is no step's reactant has seldom had such a start.", "Of 161 random states and tops on covered faces, a search twice as long from another seed found one lower by over 0.1 eV for 29 (18%), by 1.12 eV at most, and only a higher one for 25. It found one for 1 of the 2 that had none.", "In 14 random cases with no spin in the narrower cells, VASP's r²SCAN+rVV10 gave the saddles' heights over their two ends within 0.008 eV of this program's on average (1.0% of their mean size), and 0.04 eV at worst."], "outcome": "The top is a saddle that was converged on DFT's forces, with a negative curvature along its mode. DFT relaxations from its two sides gave the structures before and after it. Those could stop at 0.05 eV/Å, so either may be a shelf and no true minimum.", "top_above_the_reactants_eV": {"covered": {"rev-vdW-DF2": 0.85, "r²SCAN+rVV10": 0.83, "optB88-vdW": 0.94, "RPBE": 1.18, "range": "0.35 eV, 37% of their mean size (0.11 eV without RPBE)"}, "clean": {"rev-vdW-DF2": 0.81, "r²SCAN+rVV10": 0.78, "optB88-vdW": 0.92, "RPBE": 1.16}}, "top_above_the_free_molecule_eV": {"covered": {"rev-vdW-DF2": -0.01, "r²SCAN+rVV10": -0.2, "optB88-vdW": 0.0, "RPBE": 1.29, "range": "1.49 eV, 397% of their mean size (0.20 eV without RPBE)", "signs": "differ, but only by RPBE's"}, "clean": {"rev-vdW-DF2": -0.1, "r²SCAN+rVV10": -0.32, "optB88-vdW": -0.05, "RPBE": 1.14}}, "rise_of_the_top_from_the_clean_face_eV": {"rev-vdW-DF2": 0.1, "r²SCAN+rVV10": 0.12, "optB88-vdW": 0.04, "RPBE": 0.15, "range": "0.11 eV, 107% of their mean size (0.08 eV without RPBE)", "signs": "agree"}, "rates": {"about": "By transition-state theory, at kT/h over the highest in free energy of the top and the two sides, with no tunnelling, diffusion or count of equivalent paths. Where two fragments meet, a constant is per site, and is to be multiplied by both coverages. The adsorbate's atoms vibrate harmonically on a rigid slab, with imaginary modes and those under 50 cm⁻¹ raised to that, which understates the entropy of what is loosely bound. They leave out the layer's own vibrations and the entropy of its arrangements. The products apart have no energy here, so no rise to them is counted.", "°C": [200, 300, 400], "forward": {"rev-vdW-DF2_zero_point_change_to_the_top_eV": -0.17, "rev-vdW-DF2_prefactor_over_the_top_at_300_°C_per_s": "1.2e+12", "log10_rate_constant_per_s": {"rev-vdW-DF2": [4.8, 6.1, 7.0], "r²SCAN+rVV10": [4.9, 6.2, 7.1], "optB88-vdW": [3.8, 5.3, 6.4], "RPBE": [1.2, 3.1, 4.5], "range": [3.7, 3.1, 2.6], "range_without_RPBE": [1.1, 0.9, 0.7]}}, "from_the_gas": {"about": "Of an ideal gas that is trapped at every collision, and then either leaves or takes this step, on 15 sites a nm². It assumes a free way to where the path begins, which may be a ready hole in the layer, so the real chance may be orders of magnitude lower.", "collisions_per_site_and_s_at_10_Pa": [10000.0, 9500.0, 8700.0], "log10_chance_per_collision_if_the_way_in_is_free": {"rev-vdW-DF2": [-3.3, -3.5, -3.5], "r²SCAN+rVV10": [-1.3, -1.8, -2.0], "optB88-vdW": [-3.4, -3.5, -3.5], "RPBE": [-17.1, -14.8, -13.2], "range": [15.8, 13.0, 11.2], "range_without_RPBE": [2.1, 1.7, 1.5]}}}, "in_rev-vdW-DF2": {"apart": {"CH3CH(CH3)OH*": "O to 1 Ru", "H*": "H to 3 Ru"}, "along_the_path": {"before": {"eV_against_the_top_on_the_structures_mesh": -0.78, "parting_C5–H6_Å": 1.12, "bonded": "O to 1 Ru"}, "top": {"eV_against_the_top_on_the_structures_mesh": 0.0, "parting_C5–H6_Å": 1.46, "bonded": "C to 1 Ru; H to 1 Ru; O to 1 Ru"}, "after": {"eV_against_the_top_on_the_structures_mesh": -0.89, "parting_C5–H6_Å": 2.57, "bonded": "C to 1 Ru; H to 3 Ru; O to 1 Ru"}}, "at_the_top": {"bonds_to_the_slab_Å": {"C5–Ru(s)": [2.4], "H6–Ru(s)": [1.65], "O11–Ru(s)": [2.28]}, "own_bonds_Å": {"C1–C5": 1.51, "C5–C7": 1.52, "C5–O11": 1.48}, "bader_charge_e": -0.11, "bader_charges_e": {"C1": 0.03, "C5": 0.29, "C7": 0.01, "O11": -1.02}, "work_function_eV": {"the_layer_alone": 4.25, "with_it": 3.88}, "wavenumbers_cm-1": "815i 68 97 108 127 237 252 263 314 392 430 521 531 554 700 877 915 982 1066 1080 1112 1273 1344 1360 1386 1408 1424 1431 1960 2829 2918 2938 2987 3007 3012 3327", "to_the_nearest_spectators_Å": ["O11–H(l) 2.47"], "structure_Å": "C1 0.00 0.00 2.96; H2 -0.79 0.75 3.10; H3 0.25 -0.46 3.93; H4 -0.43 -0.78 2.30; C5 1.24 0.63 2.35; H6 0.61 1.70 1.56; C7 1.92 1.61 3.29; H8 2.21 1.10 4.23; H9 1.24 2.44 3.54; H10 2.81 2.04 2.81; O11 2.18 -0.49 2.14; H12 3.09 -0.12 2.12; Ru(s) 1.00 1.22 0.03; Ru(s) 2.33 -1.08 -0.06; H(l) 1.06 -2.67 2.52"}}, "notes": ["Some of the clean face's values are from a cell of another width.", "In RPBE the reactant lies above the free molecule at this structure, so barriers and rates from that state mean little there."], "doubts": ["The barrier to getting through the layer from the gas has no estimate here, and may be what limits this step."], "run_times": ["a search for a fragment's layers with the learned potential PET-MAD (244 atoms): 3,726 s on 16 vCPUs (AMD EPYC).", "anneals by molecular dynamics, and relaxations with a learned potential, and not DFT (124 atoms): 136 s on one shared H100.", "relaxations with a learned potential, and not DFT (124 atoms): 2 s on one shared H100.", "rev-vdW-DF2 relaxation of a slab in our DFT code, 5 runs (124 atoms): 252 to 509 s each on 16 vCPUs (AMD EPYC).", "a run of our DFT code that needed more memory (124 atoms): 637 s on 16 vCPUs (AMD EPYC).", "rev-vdW-DF2 single point on a slab in our DFT code, with a search for lower electronic states (124 atoms): 344 s on 32 vCPUs (AMD EPYC).", "a search for a fragment's poses with the learned potential PET-MAD (112 atoms): 652 s on 16 vCPUs (Intel Xeon).", "a search for a step's saddles with the learned potential PET-MAD, 2 runs (112 to 136 atoms): 1,329 to 1,765 s each on 16 vCPUs (AMD EPYC, Intel Xeon).", "a search for a fragment's poses among spectators with the learned potential PET-MAD (136 atoms): 696 s on 16 vCPUs (AMD EPYC).", "rev-vdW-DF2 search for a saddle and its ends in our DFT code, with the learned potential PET-MAD choosing the steps (136 atoms): 5,134 s on 16 vCPUs (Intel Xeon).", "r²SCAN+rVV10 single point on a slab in our DFT code, with a search for lower electronic states, 2 runs (124 to 136 atoms): 345 to 360 s each on 16 vCPUs (AMD EPYC).", "optB88-vdW single point on a slab in our DFT code, with a search for lower electronic states, 2 runs (124 to 136 atoms): 95 to 139 s each on 16 vCPUs (AMD EPYC).", "RPBE single point on a slab in our DFT code, with a search for lower electronic states, 2 runs (124 to 136 atoms): 77 to 101 s each on 16 vCPUs (AMD EPYC).", "rev-vdW-DF2 single point on a slab in our DFT code, with a search for lower electronic states, 2 runs (124 to 136 atoms): 85 to 1,235 s each on 16 vCPUs (AMD EPYC, Intel Xeon).", "rev-vdW-DF2 force constants of an adsorbate by finite differences in our DFT code, 2 runs (136 atoms): 2,499 to 3,840 s each on 16 vCPUs (Intel Xeon)."]}